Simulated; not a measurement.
{"formula": "Li3VO4·8H2O", "space_group": "P1", "property": "surface energy and band edges", "of": {"face": "(0 1 0)", "terminations": ["H, with H at 0.10 Å and O at 0.47 Å beneath it as cut", "O, with H at 0.22 Å and H at 0.47 Å beneath it as cut"]}, "method": {"name": "r²SCAN+rVV10 on a slab", "program": "dft"}, "notes": ["The cut breaks 4.7 Li–O (1.92 to 1.95 Å) bonds per nm², besides 4.7 O–H (1.66 to 1.69 Å) contacts, for the two new faces together.", "The slab's two sides differ, so its energy and stress are their means, and any pair of numbers is in the order of the terminations.", "The slab is bare and stoichiometric. A learned potential (PET-OMat) chose its cut.", "The remaining notes are on the crystal's structure and ground state.", "In a chromate or an alkali metal's vanadate, the gap in r²SCAN+rVV10 can be too wide, as four were by 15 to 23% in our tests."], "caution": "Some of these results are doubtful; see the notes after them.", "values": {"mean_surface_energy_J_per_m2": null, "ionisation_energy_eV": null, "electron_affinity_eV": null}, "structure": {"cell": {"a": 5.859, "b": 6.448, "c": 7.229, "alpha": 88.92, "beta": 89.54, "gamma": 88.95}, "sites": [["Li", "1a", 0, 0, 0], ["Li", "1a", 0.0929, 0.6165, 0.4833], ["Li", "1a", 0.5005, 0.1096, 0.7679], ["V", "1a", 0.5861, 0.4913, 0.2692], ["O", "1a", 0.0109, 0.4978, 0.7251], ["O", "1a", 0.0135, 0.911, 0.4967], ["O", "1a", 0.0862, 0.1641, 0.2063], ["O", "1a", 0.0871, 0.7135, 0.0332], ["O", "1a", 0.166, 0.1067, 0.7874], ["O", "1a", 0.4223, 0.5956, 0.4433], ["O", "1a", 0.523, 0.6169, 0.0643], ["O", "1a", 0.523, 0.2338, 0.25], ["O", "1a", 0.5633, 0.9733, 0.5354], ["O", "1a", 0.5668, 0.4042, 0.7547], ["O", "1a", 0.6655, -0.0041, 0.9816], ["O", "1a", 0.8719, 0.5117, 0.3106], ["H", "1a", 0.0373, 0.5794, 0.8374], ["H", "1a", 0.0469, 0.9996, 0.3866], ["H", "1a", 0.1147, 0.0334, 0.6757], ["H", "1a", 0.1188, 0.2533, 0.7661], ["H", "1a", 0.2513, 0.1968, 0.2172], ["H", "1a", 0.2521, 0.6789, 0.0523], ["H", "1a", 0.4992, 0.482, 0.6482], ["H", "1a", 0.4997, 0.8379, 0.5005], ["H", "1a", 0.538, 0.486, 0.8683], ["H", "1a", 0.541, 0.0693, 0.4269], ["H", "1a", 0.6115, 0.0846, 0.086], ["H", "1a", 0.6153, 0.8529, 0.0143], ["H", "1a", 0.8461, 0.9268, 0.5139], ["H", "1a", 0.8467, 0.4645, 0.73], ["H", "1a", 1.0018, 0.2916, 0.2442], ["H", "1a", 1.0032, 0.6399, 0.1337]], "relaxed_in": "r²SCAN+rVV10", "starting_structure": "a calculated one from the Materials Project", "slab": {"atoms": 96, "thickness_A": 19.3, "surface_cell": {"a": 5.86, "b": 7.23, "gamma": 90.5}}}, "ground_state": {"method": "r²SCAN+rVV10", "program": "dft", "energy_above_hull_meV_per_atom": 0, "magnetic_order": "none"}, "notes_on_the_results": {"notes": ["As cut, the slab has an electric field inside, from a polar cut or from charge that passes between its sides, and it wasn't relaxed. Another termination of this face needn't have one. Such a field tilts a slab's levels, and makes its energy depend on its thickness. So its figures are unreliable, and none is given as a value."], "on_the_method": {"known_error": "None applies, since it gives no value."}}, "run_times": {"this_property": ["The learned potential PET-OMat, first guess at the structure, which DFT may not use (32 atoms): 19 s on 4 vCPUs (AMD EPYC).", "The learned potential PET-OMat, screening and relaxations of candidate slabs, 6 runs (at most 128 atoms): from 5.9 min (1 face) to 17 min (15 faces) on 16 vCPUs, summing to 60 min.", "r²SCAN+rVV10 single point, 28 runs: from 9 s (32 atoms, 48 k-points) to 6.2 min (192 atoms, 45 k-points, cell with vacuum) on 16 vCPUs (AMD EPYC), summing to 42 min.", "r²SCAN+rVV10 single point with band energies, 2 runs (32 atoms, bands at 1 k-point): 7 s (36 k-points) and 7 s (24 k-points) on 16 vCPUs (AMD EPYC).", "HSE06 single point with band energies (32 atoms, 24 k-points, bands at 7 k-points): 34 s on 16 vCPUs (AMD EPYC).", "Together these used 27 vCPU-hours.", "These runs were for 8 cuts of its faces together."]}}